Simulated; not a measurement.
{"formula": "C8H10N8O4Zn2", "space_group": "C2/c", "property": "effective masses", "method": {"name": "r²SCAN+rVV10 without spin–orbit coupling or phonons, as the bare bands' conductivity masses, averaged over each edge's carriers at 300 K", "program": "The DFT code and BoltzTraP2 26.3.1"}, "notes": ["A carrier's mass is the harmonic mean over directions.", "The distance to the next band is the least at one k-point, among the states within 0.1 eV of the edge.", "A density-of-states mass gives the effective density of states at 300 K, and can lie under the conductivity mass where a band isn't parabolic.", "Values are capped at 50 mₑ. A heavier mass is only rough, and the interpolation's noise can make it far too light.", "The remaining notes are on the crystal's structure and ground state.", "The gap in r²SCAN+rVV10 is typically 20 to 30% too narrow, by our tests."], "caution": "Some of these results are doubtful; see the notes after them.", "structure": {"cell": {"a": 22.192, "b": 8.283, "c": 9.195, "beta": 111.67}, "sites": [["Zn", "8f", 0.1732, 0.2358, 0.0318], ["C", "8f", 0.007, 0.4166, 0.5365], ["C", "8f", 0.0525, 0.3243, 0.9703], ["C", "8f", 0.1509, 0.0341, 0.7409], ["C", "8f", 0.2496, 0.0019, 0.7657], ["O", "8f", 0.0469, 0.1819, 0.9214], ["O", "8f", 0.1075, 0.3948, 0.0275], ["N", "8f", 0.0869, 0.013, 0.696], ["N", "8f", 0.1861, 0.1413, 0.848], ["N", "8f", 0.1895, 0.055, 0.186], ["N", "8f", 0.2498, 0.3828, 0.1361], ["H", "8f", 0.033, 0.3421, 0.4808], ["H", "8f", 0.0395, 0.4237, 0.6594], ["H", "8f", 0.0611, 0.0879, 0.7379], ["H", "8f", 0.064, 0.0442, 0.0926], ["H", "8f", 0.207, 0.458, 0.7481]], "relaxed_in": "r²SCAN+rVV10", "starting_structure": "a measured one from the Crystallography Open Database"}, "values": {"electron_mass_mₑ": 5.8, "electron_masses_by_direction_mₑ": {"at 7° from c": 2.7, "at 7° from the normal to the bc plane": 9.8, "along b": 22}, "electron_density_of_states_mass_mₑ": 5.1, "effective_density_of_conduction_states_at_300_K_per_cm3": 2.9e+20, "conduction_bottom_at": "Γ", "distance_to_the_next_conduction_band_eV": 0.0, "hole_mass_mₑ": 20, "hole_masses_by_direction_mₑ": {"at 6° from c": 8.0, "at 6° from the normal to the bc plane": 46, "along b": "over 50"}, "hole_density_of_states_mass_mₑ": 14, "effective_density_of_valence_states_at_300_K_per_cm3": 1.3e+21, "valence_top_at": "Γ", "distance_to_the_next_valence_band_eV": 0.0}, "ground_state": {"method": "r²SCAN+rVV10", "program": "dft", "energy_above_hull_meV_per_atom": 129, "magnetic_order": "none"}, "notes_on_the_results": {"notes": ["Holes, whose edge lies at Γ: 8.03 mₑ at 6° from c, 45.8 at 6° from the normal to the bc plane and 140 along b, with a harmonic mean of 19.5. Their density-of-states mass, with all bands and valleys, is 14.0 mₑ. At the edge's own wavevector, the next band lies 0.04 eV lower. Among the states within 0.1 eV of the edge, that vertical distance falls to zero."], "on_the_method": {"known_error": "We have no test on bands as narrow as its electrons' and holes', whose masses depend strongly on the functional, and whose real carriers often hop as small polarons."}}, "run_times": {"this_property": ["r²SCAN+rVV10 single point with band energies, 5 runs (64 atoms, 15 k-points): from 19 s (bands at 24 k-points) to 97 s (bands at 320 k-points) on 16 vCPUs (AMD EPYC), summing to 4.8 min.", "BoltzTraP2, band interpolation and Boltzmann transport (64 atoms, 12 bands, 215 irreducible k-points): 3 s on 4 vCPUs (Intel Xeon).", "Together these used 77 vCPU-minutes."]}}